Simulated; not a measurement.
{"formula": "Na2RhCuH6", "space_group": "P-3m1", "property": "refractive index and optical absorption", "method": {"name": "r²SCAN by independent particles, moved to HSE06's gap, without excitons, local fields, phonons or spin–orbit coupling", "program": "dft", "known_error": "In our tests on 54 crystals with direct gaps over 1.2 eV, it missed the refractive index measured below the gap by 3% on average, while Abbe numbers were about a quarter too high, and absorption near the edge was often only half the measured."}, "notes": ["The onsets share the error of HSE06's gap. In our tests on 13 compounds of Ru, Rh or Os without moments, to which it gave under 2.3 eV, HSE06's gap was always wider than the measured one, by 0.35 eV on average."], "caution": "Some of these results are doubtful; see the notes after them.", "structure": {"cell": {"a": 5.121, "c": 4.906}, "sites": [["Na", "2d", "1/3", "2/3", 0.1799], ["Rh", "1a", 0, 0, 0], ["Cu", "1b", 0, 0, 0.5], ["H", "6i", 0.1468, 0.8532, 0.7852]], "relaxed_in": "r²SCAN", "starting_structure": "a calculated one from the Alexandria database"}, "values": {"refractive_index_at_long_wavelengths": 2.09, "electronic_permittivity": 4.37, "refractive_index_at_589_nm": 2.32, "refractive_index_at_589_nm_by_polarisation": {"across c": 2.01, "along c": 2.83}, "birefringence_at_long_wavelengths": 0.579, "birefringence_at_589_nm": 0.817, "abbe_number": null, "onset_of_direct_absorption_at_1_per_μm_eV": 2.05, "onset_above_band_gap_eV": 0.3, "onset_of_direct_absorption_at_10_per_μm_eV": 2.81, "direct_absorption_at_589_nm_per_μm": 1.3, "efficiency_of_an_ideal_solar_cell_0.5_μm_thick_by_direct_absorption_percent": 15.7}, "ground_state": {"method": "r²SCAN", "program": "dft", "energy_above_hull_meV_per_atom": 23, "magnetic_order": "none"}, "notes_on_the_results": {"notes": ["Every transition is moved up by 0.97 eV, which makes the least direct gap 2.00 eV, as in HSE06. The band gap in HSE06 is 1.75 eV, and without phonons nothing is absorbed between the two.", "The transition across r²SCAN's least direct gap, at L, is weak: its Kane energy 2|p|²/m is 0.13 eV, as a mean over polarisations (0.20 across c and 0.00 along c). The first transition at that point whose mean Kane energy is 1 eV or more lies 1.79 eV higher.", "Some polarisation reaches 1 per μm at 2.02 eV, and at 2.73 eV all of them do, a spread of 0.71 eV. By axis, it is first reached at 2.02 eV across c and 2.73 eV along c.", "Up to 9 eV, the mean ε₂, smoothed by 0.1 eV, has peaks of 4.5 at 3.9 eV, 5.7 at 7.4 eV and 4.7 at 8.6 eV.", "Light of 589 nm lies above the direct gap, so the index there is the real part of a complex one, which we haven't tested and which can change fast with the wavelength. The mean index rises by 0.2089 from 656 to 486 nm, for an Abbe number of 6.3, which doesn't count, since the crystal absorbs at or near those wavelengths.", "Sunlight (AM1.5G) offers 20.9 mA/cm² above the band gap of 1.75 eV, of which a film 500 nm thick on a mirror, with no reflection at its front, absorbs 11.8 by direct transitions. With only the radiative loss of a perfect absorber with that gap, a film's efficiency would be 15.7%.", "Spin–orbit coupling, which is left out, narrows the band gap by 0.05 eV, and may move the onsets by as much.", "The remaining notes are on the crystal's structure and ground state.", "At its size, the gap in r²SCAN is typically 20 to 40% too narrow, by our tests, and can be under half the real one."]}, "run_times": {"this_property": ["HSE06 single point with band energies (10 atoms, 144 k-points, bands at 1 k-point): 13 s on 16 vCPUs (Intel Xeon).", "r²SCAN single point with independent-particle optics (10 atoms, 336 k-points, 62 bands, k·p interpolation between the k-points): 22 s on 4 vCPUs (Intel Xeon).", "r²SCAN single point with independent-particle optics (10 atoms, 336 k-points, 1 k-point for the optics, 18 empty bands): 9 s on 4 vCPUs (Intel Xeon).", "Together these used 5.5 vCPU-minutes."]}}